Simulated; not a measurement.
{"formula": "Ca2TiSiO6", "space_group": "Fm-3m", "property": "Bader charges", "method": {"name": "r²SCAN, with Bader's analysis of the density", "program": "our DFT code", "known_error": "In our tests on over 100 crystals, our DFT code's and VASP's mean charges of an element differed by 0.01 e in the median, and by about 0.3 e at most, in perchlorates, where our DFT code's match a calculation with all the electrons."}, "notes": ["A Bader charge is not an oxidation state: in a salt it's usually smaller, and in an alloy it also counts how the atoms share the space.", "Our own script averages the atoms' charges, and gives any maximum of the density on a bond between two like atoms of a non-metal or metalloid to those atoms.", "The remaining notes are on the crystal's structure and ground state.", "The measured crystal that matches it was made under high pressure, and may be only metastable at normal pressure.", "The gap in r²SCAN is typically 20 to 30% too narrow, by our tests."], "structure": {"cell": {"a": 7.413}, "sites": [["Ca", "8c", 0.25, 0.25, 0.25], ["Ti", "4a", 0, 0, 0], ["Si", "4b", 0.5, 0.5, 0.5], ["O", "24e", 0.2605, 0, 0]], "relaxed_in": "r²SCAN", "starting_structure": "a measured one from the Crystallography Open Database"}, "values": {"mean_charges_e": {"Ca": 1.62, "Ti": 2.34, "Si": 3.35, "O": -1.49}, "mean_basin_volumes_Å3": {"Ca": 11.2, "Ti": 6.5, "Si": 2.4, "O": 11.8}}, "ground_state": {"method": "r²SCAN", "program": "our DFT code", "energy_above_hull_meV_per_atom": 82, "magnetic_order": "none"}, "run_times": {"this_property": ["Our DFT code, r²SCAN single point with Bader charges (10 atoms, 7×7×7 k-mesh): 5 s on 4 vCPUs (AMD EPYC)."]}}